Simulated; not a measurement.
{"formula": "Hf2Ni3AgAl2", "space_group": "P3m1", "property": "plasma frequency and Fermi velocity", "method": {"name": "r²SCAN", "program": "The DFT code and BoltzTraP2 26.3.1", "known_error": "In our tests on 28 metals, its plasma frequencies missed the measured ones by 13% in the median and were mostly too high, most of all in the magnets Fe and FeSn, at 1.7 and 2.6 times the measured."}, "notes": ["BoltzTraP2 interpolated the bands from 198 irreducible k-points. The sums over the Fermi surface are at 300 K, without spin–orbit coupling. The plasma frequency is Drude's, unscreened. All electrons are taken to have one mean free path λ, which isn't calculated. Correlations that make electrons heavier are left out."], "values": {"plasma_frequency_eV": 3.4, "rms_fermi_velocity_1e5_m_per_s": 5.23, "resistivity_times_mean_free_path_1e-16_ohm_m2": 23.1, "lowest_plasma_frequency_eV": 1.24, "highest_plasma_frequency_eV": 4.08, "resistivity_times_mean_free_path_along_best_axis_1e-16_ohm_m2": 16.3, "resistivity_times_mean_free_path_along_worst_axis_1e-16_ohm_m2": 152}, "structure": {"cell": {"a": 4.141, "c": 8.185}, "sites": [["Hf", "1a", 0, 0, 0], ["Hf", "1b", "1/3", "2/3", 0.4666], ["Ni", "1a", 0, 0, 0.313], ["Ni", "1a", 0, 0, 0.6403], ["Ni", "1b", "1/3", "2/3", 0.1473], ["Ag", "1b", "1/3", "2/3", 0.8166], ["Al", "1c", "2/3", "1/3", 0.2346], ["Al", "1c", "2/3", "1/3", 0.6871]], "relaxed_in": "r²SCAN", "starting_structure": "a calculated one from the Open Quantum Materials Database"}, "ground_state": {"method": "r²SCAN", "program": "dft", "energy_above_hull_meV_per_atom": 81, "magnetic_order": "none"}, "notes_on_the_results": {"notes": ["The plasma frequency is 4.08 eV in the ab plane and 1.24 along c, with a root mean square of 3.40. On their own k-mesh, these sums have 0.25 states per eV and atom at the Fermi level.", "The resistivity times λ is 16.3 × 10⁻¹⁶ Ω m² in the ab plane and 152 along c, with a harmonic mean of 23.1."]}, "run_times": {"this_property": ["r²SCAN single point with band energies (8 atoms, 450 k-points, bands at 84 k-points): 26 s on 4 vCPUs (AMD EPYC).", "r²SCAN single point with band energies, 2 runs (8 atoms, 450 k-points): 8 s (bands at 198 k-points) and 13 s (bands at 320 k-points) on 16 vCPUs (AMD EPYC).", "BoltzTraP2, band interpolation and Boltzmann transport, 2 runs (8 atoms, 6 bands): 4 s (84 irreducible k-points) and 5 s (198 irreducible k-points) on 4 vCPUs (Intel Xeon).", "Together these used 7.9 vCPU-minutes."]}}